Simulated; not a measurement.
{"fragment": "CNH", "formula": "CHN", "face": "C49-TiSi₂(021)", "about": "Part of a network of reactions for the thermal atomic layer deposition of TiSi2 on itself. The slab was cut from the crystal at rev-vdW-DF2's lattice (a = 3.537, b = 13.585, c = 3.572 Å), and is 8.6 Å thick, with its lowest 56% of atoms held and Si outermost. In rev-vdW-DF2 it had the lowest surface energy, by only 0.1%, of 34 endings of 9 low-index faces that aren't polar, each in its smallest cell, at chemical potentials midway between those of the film's equilibria with its two neighbouring solids. In rev-vdW-DF2's tests of this slab with Cl, CO and an adatom, a finer k-mesh than the energies' moved an energy of adsorption by up to 0.010 eV (0.7%), a wider cell (where the site was the same) by 0.01 eV (0.8%), and more held layers by 0.04 eV (3.3%), where the percentages are of those energies' mean size. By rev-vdW-DF2's static energies this ending would take up more Si even at the film's Si-poor limit, so a lone fragment here binds to a face that would probably be partly covered. The solid TiSi2 of a cycle's reactions is the usual form, against which this one's static energy is -0.015 eV an atom in rev-vdW-DF2. The film is taken to be this form of the crystal, though it may grow in another, or be amorphous.", "method": "Plane-wave PAW DFT. rev-vdW-DF2 made the structures and vibrations, from starts that learned potentials proposed, and r²SCAN+rVV10, optB88-vdW and RPBE are single points on those structures. optB88-vdW is close kin to rev-vdW-DF2, so their agreement shows little, and RPBE has no dispersion, so it binds large fragments too weakly. A star marks what is adsorbed. Each fragment is alone in its cell on a clean face, where a film that grows is crowded and rough. Energies are electronic, with no zero-point energy unless they say so. The slab is Ti30Si60, with its lowest 50 atoms held, in a cell of 1.36 nm² by 22.5 Å, with a dipole correction. Its k-mesh is 2×2 shifted for structures and 3×3 for energies, which are extrapolated from a Gaussian smearing of 0.2 eV. Each energy had a search for lower electronic states. rev-vdW-DF2's also tested for a magnet, and the other methods have spin only where it found one. Free molecules and solids were relaxed in rev-vdW-DF2 too, in cells and meshes of their own, and each method has one cutoff for them and the slab. Atoms count as bonded within 1.22 times the sum of their covalent radii plus 0.1 Å, and hollows of different stacking aren't told apart. Wavenumbers are with the slab held still, so by the reduced mass the stretch of a bond to one of its atoms is too low, by up to about half where that atom is much the lighter.", "search": "The learned potential PET-MAD relaxed 40 starts, which were made by docking it at random sites. It then tried 16 changes to the lowest. Another learned potential relaxed 96 more starts. DFT relaxed 2 of the proposed structures.", "known_errors": ["Against 9 binding energies of H, O and small molecules on Ru, Rh and Ir, derived from measurements, the mean absolute error was 0.33 eV (29% of the mean size) in rev-vdW-DF2, 0.49 (43%) in r²SCAN+rVV10, 0.33 (29%) in optB88-vdW and 0.29 (25%) in RPBE. In rev-vdW-DF2, all of them were too strong. RPBE's error is mostly that of NH₃ and two alkanes, which it binds too weakly or not at all. In rev-vdW-DF2, 7 differences between them of over 0.2 eV (0.61 on average) were 25% off, and 100% had the right sign. So rev-vdW-DF2 missed our pass mark (0.2 eV and 25%, with differences under 50% off and 85% right in sign). Trends between faces are barely tested. No measured case had a halogen, a precursor or a large ligand, or was on Mo or a compound.", "A random 75 early fragments were searched again, about three times as hard and from another seed. In rev-vdW-DF2 that found a state over 0.1 eV lower (3% of a mean formation energy) in 6 of them, by at most 0.8 eV. The larger ones among them had had about 50 to 65 starts on PET-MAD, where later ones have 112."], "formation_energy_eV": {"reaction": "CH4(g) + NH3(g) → CNH* + 3 H2(g)", "rev-vdW-DF2": 1.66, "r²SCAN+rVV10": 1.97, "optB88-vdW": 1.66, "RPBE": 2.49, "range": "0.83 eV, 43% of their mean size (0.31 eV without RPBE)", "signs": "agree"}, "in_rev-vdW-DF2": {"bonded": "C to 1 Si and 2 Ti; N to 1 Si and 1 Ti", "bonds_to_the_slab_Å": {"C1–Si(s)": [1.89], "C1–Ti(s)": [2.15, 2.19], "N2–Si(s)": [1.87], "N2–Ti(s)": [2.19]}, "own_bonds_Å": {"C1–N2": 1.41, "N2–H3": 1.02}, "bader_charge_e": -1.85, "bader_charges_e": {"C1": -0.82, "N2": -1.42, "H3": 0.4}, "work_function_eV": {"clean": 4.95, "with_it": 4.68}, "d_band_centre_of_the_bonded_atoms_when_clean_eV": 1.01, "largest_move_of_a_slab_atom_Å": 0.2, "wavenumbers_cm-1": "283 370 402 477 550 613 1050 1214 3370", "poses_and_their_eV_above_it_on_the_structures_mesh": [["C to 1 Si and 2 Ti; N to 1 Si and 1 Ti", 0.0], ["C to 1 Si and 2 Ti; N to 1 Si and 1 Ti", 0.23]], "structure_Å": "C1 0.00 0.00 0.30; N2 -1.36 0.03 0.67; H3 -1.62 0.56 1.51; Ti(s) -1.10 1.22 -1.15; Ti(s) 1.36 -1.04 -1.00; Si(s) 1.25 1.41 0.19; Si(s) -2.71 -0.78 -0.36"}, "run_times": ["a search for a fragment's poses with the learned potential PET-MAD (93 atoms): 317 s on 16 vCPUs (Intel Xeon).", "relaxations with a learned potential, and not DFT (93 atoms): 18 s on one shared H100.", "rev-vdW-DF2 relaxation of a slab, 3 runs (90 to 93 atoms): 52 to 64 s each on 16 vCPUs (AMD EPYC, Intel Xeon).", "rev-vdW-DF2 single point on a slab, with a search for lower electronic states, 3 runs (90 to 93 atoms): 19 to 622 s each on 16 vCPUs (AMD EPYC, Intel Xeon).", "r²SCAN+rVV10 single point on a slab, with a search for lower electronic states, 2 runs (90 to 93 atoms): 239 to 246 s each on 16 vCPUs (Intel Xeon).", "optB88-vdW single point on a slab, with a search for lower electronic states, 2 runs (90 to 93 atoms): 44 to 46 s each on 16 vCPUs (AMD EPYC).", "RPBE single point on a slab, with a search for lower electronic states, 2 runs (90 to 93 atoms): 59 to 65 s each on 16 vCPUs (Intel Xeon).", "rev-vdW-DF2 force constants of an adsorbate by finite differences in the DFT code (93 atoms): 692 s on 16 vCPUs (Intel Xeon)."]}